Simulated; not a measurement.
{"what": "The passage of one He atom from the gas through monolayer 1H-MoTe₂ with no defect.", "series": ["Gases through monolayer 1H-MoTe₂ with no defect (the gas changes)", "He through openings in monolayer 1H-MoTe₂ (the opening changes)", "He through sheets with no defect (the sheet changes)"], "method": "Plane-wave PAW DFT in VASP 6.6.1, with Gaussian smearing of 0.01 eV, and a correction of the energy for the cell's dipole. Structures, and every value that names no other method, are from r²SCAN+rVV10 on Γ alone, at its own lattice constant. Structures, paths and vibrations are on quicker settings (450 eV, coarser grids and softer datasets), and the values under energies are single points at 500 eV. At each minimum and top the next lower total moment was tried too. So was the next higher, if the free guest and the empty sheet have that much, if moments were opposed, or if the gap for turning a spin was under 1.2 eV. Where a low-lying state had two or more unpaired electrons on separate atoms, one start with those opposed was tried as well. The values of HSE06+D3(BJ), rev-vdW-DF2, RPBE+D3(0) are single points at those structures, from r²SCAN+rVV10's lowest spin state and any of another total within 0.4 eV, and not their own minima or saddles. HSE06's coarse exchange grid moves a helium atom's energy with its place, so each of its values counts from the lone atom at that same place. D3 is added by the library dftd3, with no three-body term. Each value under energies includes the change that r²SCAN+rVV10 gave on a shifted 2×2 k-mesh. The periodic cell is neutral, with one guest, and the sheet free-standing, with no substrate or field. Spin is collinear, with no spin–orbit coupling. Energies are static, with no zero-point or thermal terms, except where they say so.", "search": "The learned potential PET-MAD-S 1.6 proposed the structures. It relaxed the gas from 36 random places and turns within the sheet, each at a fixed height and within 2.2 Å of the cell's middle, and from ten above it. From 6 of the lowest of those in which the gas and the sheet stayed whole, it pulled the gas out to both sides, which gave 6 whole ways through. r²SCAN+rVV10 followed the lowest from end to end, by our own optimiser: each image was relaxed across the path, with a spring to its proposed place, and the saddles of any highest humps were then converged with no spring. A saddle's order was tested only in the gas's own vibrations. Minima were relaxed in r²SCAN+rVV10 with every atom free and the cell fixed. No way was tried on which the gas comes out in pieces or changes atoms with the sheet, and reactions weren't searched for, so a lower route or minimum may exist.", "lab_check": "This kind missed four of its five marks against measurements, in r²SCAN+rVV10, one of them only for want of two rates. The barriers out of bilayer silica's cage for Ar, Kr and Xe are 1% under, 11% over and 22% over those that we infer from release temperatures on Ru (Zhong et al., Adv. Funct. Mater. 29, 1806583), so their rise from Ar to Xe is 57% too steep. Ten wells on graphene are 19% deeper in all than values scaled from graphite's, and neon's twice as deep. Three wells' heights are within 4%. Of twelve measured limits on rates through perfect sheets, ten are met, and for two we have no rate. We found no measured barrier for a known vacancy, boundary or hole, so those are unchecked.", "known_errors": "The search can miss a lower path or minimum. Eight random cases were searched again, harder and from another seed: seven gave the same within 2 meV, and one a top 16% higher. In cells 1.8 times as large, three cases on graphene and h-BN had tops and wells within 7%. The other functionals are at the main one's lattice constant, so part of their spread is strain. In graphene and h-BN, RPBE gains about 0.8 eV for each Å by which the sheet's bonds lengthen in all, which can be most of a low barrier, and rev-vdW-DF2 a third of that. On the chalcogenides that turns the relaxations' noise into up to 0.01 eV, or all of helium's well. ", "definitions": "Energies count from the free, relaxed gas and the empty sheet, unless they say otherwise. The path runs from above the sheet to below it. A height is that of the gas's centre of mass over the sheet's middle plane, as that lies about the opening. A well is a minimum in which the gas is whole, and none of its atoms lies within 1.2 times their covalent radii's sum of one of the sheet's. A minimum that fails that test counts as bonded, but for a noble gas's. The energy that is simply called the well's is that of the lowest before the path's first hump, or where the faces are alike, of any deeper one after its last, whose mirror image would come first. One within the opening is any between the first and last humps, and can lie outside the sheet. The contacts are the shortest, and the tightest for the atoms' covalent radii, and needn't be whole shells. An element's widening is the mean move, away from the gas and within the sheet's plane, of its atom that is nearest to the gas and any up to 0.3 Å further.", "empty_sheet": {"cell": "Mo21Te42", "lattice_constant_A": 3.545, "faces_are_alike": true, "widest_straight_channel_radius_to_the_nuclei_A": 2.05, "cell_moment_muB": 0, "gap_between_the_cells_levels_at_Γ_eV": {"r²SCAN+rVV10": 1.16, "HSE06+D3(BJ)": 1.52}}, "free_gas": {"moment_muB": 0}, "energies": {"top_over_the_free_gas_eV": {"r²SCAN+rVV10": 3.76, "HSE06+D3(BJ)": 3.74, "rev-vdW-DF2": 3.69, "RPBE+D3(0)": 3.81}, "well_over_the_free_gas_eV": {"r²SCAN+rVV10": -0.009, "HSE06+D3(BJ)": -0.009, "rev-vdW-DF2": -0.02, "RPBE+D3(0)": -0.028}, "well_within_the_opening_over_the_free_gas_eV": {"r²SCAN+rVV10": 3.16, "HSE06+D3(BJ)": 3.0, "rev-vdW-DF2": 3.39, "RPBE+D3(0)": 3.45}, "top_over_the_well_eV": {"r²SCAN+rVV10": 3.77, "HSE06+D3(BJ)": 3.75, "rev-vdW-DF2": 3.71, "RPBE+D3(0)": 3.84}, "top_over_the_well_within_the_opening_eV": {"r²SCAN+rVV10": 0.61, "HSE06+D3(BJ)": 0.74, "rev-vdW-DF2": 0.31, "RPBE+D3(0)": 0.37}}, "agreement": {"top_over_the_free_gas": "The 4 functionals span 0.12 eV (3% of r²SCAN+rVV10's value), and agree on the sign.", "well_over_the_free_gas": "The 4 functionals span 0.019 eV, and agree on the sign."}, "the_gas's_vibrations_per_cm": {"about": "Harmonic, with the sheet held still, and negative where imaginary. Those under about 100 are within the noise.", "at_the_top": [552, 662], "along_the_path": -345}, "what_zero_point_energy_would_add_to_the_top_eV": 0.075, "rates": {"about": "Passages a second through one opening, from the gas at 1 bar, by harmonic transition-state theory with no tunnelling: the prefactor times exp(−top/kT). The prefactor has the ideal gas's free energy, and its vibrations and zero-point energy, free and at the top, with the sheet held still and soft or imaginary modes taken as at least 50 cm⁻¹. It counts one saddle, however many alike there are, and assumes that the opening is empty, so it's rough, by a factor of ten or more. A method whose rate would exceed that at which the gas arrives at the channel is left out.", "at_25_C": {"the_gas's_entropy_J_per_mol_K": 126, "log10_of_arrivals_per_s": 9.0, "log10_of_the_prefactor_per_s": 6.1, "log10_of_the_rate_per_s": {"r²SCAN+rVV10": -57.5, "HSE06+D3(BJ)": -57.2, "rev-vdW-DF2": -56.3, "RPBE+D3(0)": -58.3}, "spread_in_decades": 2.0}, "at_400_C": {"the_gas's_entropy_J_per_mol_K": 143, "log10_of_arrivals_per_s": 8.8, "log10_of_the_prefactor_per_s": 6.5, "log10_of_the_rate_per_s": {"r²SCAN+rVV10": -21.7, "HSE06+D3(BJ)": -21.5, "rev-vdW-DF2": -21.2, "RPBE+D3(0)": -22.0}, "spread_in_decades": 0.9}}, "well_before_the_top": {"height_A": 5.52, "closest_contacts_A": ["He to Te 4.23", "He to Te 4.25", "He to Te 4.27"], "bader_charge_e": 0.0, "largest_move_of_a_sheet_atom_A": 0.0, "cell_moment_muB": 0, "gap_between_the_cells_levels_at_Γ_eV": {"r²SCAN+rVV10": 1.16, "HSE06+D3(BJ)": 1.52}}, "well_within_the_opening": {"height_A": 0.0, "closest_contacts_A": ["He to Mo 1.87"], "bader_charge_e": -0.09, "widening_A": {"Mo": 0.15}, "largest_move_of_a_sheet_atom_A": 0.29, "cell_moment_muB": {"r²SCAN+rVV10": 2.0, "HSE06+D3(BJ)": 2.0, "rev-vdW-DF2": 0.0, "RPBE+D3(0)": 0.0}, "largest_opposed_moments_in_the_atoms'_spheres_muB": {"rev-vdW-DF2": [0.66, -0.66], "RPBE+D3(0)": [0.72, -0.72]}, "gap_between_the_cells_levels_at_Γ_eV": {"r²SCAN+rVV10": 0.77, "HSE06+D3(BJ)": 1.35}}, "top_of_the_path": {"height_A": -0.93, "closest_contacts_A": ["He to Mo 2.30", "He to Mo 2.41", "He to Mo 2.41", "He to Te 2.40", "He to Te 2.40", "He to Te 2.41"], "bader_charge_e": -0.14, "widening_A": {"Mo": 0.14, "Te": 0.2}, "largest_move_of_a_sheet_atom_A": 0.23, "cell_moment_muB": 0, "largest_opposed_moments_in_the_atoms'_spheres_muB": {"r²SCAN+rVV10": [0.57, -0.57], "HSE06+D3(BJ)": [0.86, -0.86]}, "gap_between_the_cells_levels_at_Γ_eV": {"r²SCAN+rVV10": 0.79, "HSE06+D3(BJ)": 1.22}, "energy_of_deforming_the_sheet_alone_eV": 0.67}, "path": {"about": "In r²SCAN+rVV10 on the quicker settings and the coarser mesh, with the smearing's entropy. Here energies count from the first image, in which the gas is already near the sheet, at about +0.01 eV from the free gas. The images include the saddles that were climbed. The others are only roughly relaxed, on springs, and can lie a few per cent over those. Of two humps that mirror each other only one was climbed. ", "images_height_A": [4.79, 4.25, 3.7, 3.16, 2.62, 2.07, 1.52, 0.98, 0.52, 0.0, -0.51, -0.93, -1.53, -2.07, -2.62, -3.16, -3.7, -4.25, -4.79], "images_eV": [0.0, 0.07, 0.28, 0.72, 1.41, 2.31, 3.24, 3.76, 3.6, 3.34, 3.6, 3.76, 3.24, 2.31, 1.41, 0.72, 0.28, 0.07, 0.0], "saddles": [{"height_A": -0.93, "eV": 3.76}]}, "structures": {"about": "Cartesian positions in Å, from r²SCAN+rVV10, of the guest and then of 24 of the sheet's atoms about its way.", "cell": [[15.951, 3.07, 0.0], [-10.634, 12.279, 0.0], [0.0, 0.0, 18.0]], "empty": ["Mo 0.00 2.05 0.00", "Te 1.77 1.02 1.79", "Te 1.77 1.02 -1.79", "Te 0.00 4.09 1.79", "Te 0.00 4.09 -1.79", "Mo 3.54 2.05 0.00", "Mo -3.54 -4.09 0.00", "Te -1.77 -5.12 1.79", "Te -1.77 -5.12 -1.79", "Mo -5.32 -1.02 0.00", "Te -3.54 -2.05 1.79", "Te -3.54 -2.05 -1.79", "Te -5.32 1.02 1.79", "Te -5.32 1.02 -1.79", "Mo 0.00 -4.09 0.00", "Mo -1.77 -1.02 0.00", "Te 0.00 -2.05 1.79", "Te 0.00 -2.05 -1.79", "Mo -3.54 2.05 0.00", "Te -1.77 1.02 1.79", "Te -1.77 1.02 -1.79", "Mo 1.77 -1.02 0.00", "Te 3.54 -2.05 1.79", "Te 3.54 -2.05 -1.79"], "well_before_the_top": ["He -1.73 -1.02 5.52", "Mo 0.00 2.05 0.00", "Te 1.77 1.02 1.79", "Te 1.77 1.02 -1.79", "Te 0.00 4.09 1.79", "Te 0.00 4.09 -1.79", "Mo 3.54 2.05 0.00", "Mo -3.54 -4.09 0.00", "Te -1.77 -5.12 1.79", "Te -1.77 -5.12 -1.79", "Mo -5.32 -1.02 0.00", "Te -3.54 -2.05 1.79", "Te -3.55 -2.05 -1.79", "Te -5.32 1.02 1.79", "Te -5.32 1.02 -1.79", "Mo 0.00 -4.09 0.00", "Mo -1.77 -1.02 0.00", "Te 0.00 -2.05 1.79", "Te 0.00 -2.05 -1.79", "Mo -3.54 2.05 0.00", "Te -1.77 1.02 1.79", "Te -1.77 1.02 -1.80", "Mo 1.77 -1.02 0.00", "Te 3.54 -2.05 1.79", "Te 3.54 -2.05 -1.79"], "well_within_the_opening": ["He -0.29 -0.16 0.00", "Mo -0.05 2.33 0.00", "Te 1.71 0.99 1.71", "Te 1.71 0.99 -1.71", "Te -0.01 4.20 1.89", "Te -0.01 4.20 -1.89", "Mo 3.56 2.06 0.00", "Mo -3.53 -4.06 0.00", "Te -1.77 -5.12 1.80", "Te -1.77 -5.12 -1.80", "Mo -5.29 -1.03 0.00", "Te -3.58 -2.06 1.85", "Te -3.58 -2.06 -1.85", "Te -5.34 1.03 1.79", "Te -5.34 1.03 -1.79", "Mo 0.02 -4.17 0.00", "Mo -1.90 -1.10 0.00", "Te 0.02 -2.11 1.78", "Te 0.02 -2.11 -1.78", "Mo -3.60 2.10 0.00", "Te -1.82 1.07 1.78", "Te -1.82 1.07 -1.78", "Mo 2.00 -1.20 0.00", "Te 3.64 -2.11 1.89", "Te 3.64 -2.11 -1.89"], "top_of_the_path": ["He -0.04 -0.03 -1.00", "Mo -0.02 2.20 -0.08", "Te 1.75 1.01 1.66", "Te 1.91 1.11 -1.85", "Te -0.01 4.11 1.80", "Te -0.01 4.19 -1.86", "Mo 3.62 2.09 0.00", "Mo -3.54 -4.10 -0.01", "Te -1.78 -5.12 1.82", "Te -1.78 -5.17 -1.79", "Mo -5.31 -1.03 0.00", "Te -3.54 -2.05 1.78", "Te -3.60 -2.08 -1.85", "Te -5.32 1.01 1.83", "Te -5.37 1.03 -1.78", "Mo 0.01 -4.20 0.01", "Mo -1.86 -1.08 -0.08", "Te 0.00 -2.04 1.68", "Te 0.01 -2.26 -1.86", "Mo -3.63 2.10 0.01", "Te -1.77 1.02 1.68", "Te -1.95 1.14 -1.86", "Mo 1.89 -1.11 -0.08", "Te 3.56 -2.05 1.80", "Te 3.63 -2.10 -1.86"]}, "run_times": ["r²SCAN+rVV10 relaxations of the perfect sheet's unit in VASP, at eight lattice constants (3 atoms): 401 s on 32 vCPUs (AMD EPYC).", "r²SCAN+rVV10 relaxation in VASP, with any trials of other spin states, 5 runs (63 to 64 atoms): 477 to 2,756 s each on 32 vCPUs (AMD EPYC, Intel Xeon).", "a search for resting places and paths, by the learned potential PET-MAD-S 1.6 (64 atoms): 272 s on 8 vCPUs (AMD EPYC).", "r²SCAN+rVV10 relaxation of one image across its path, in VASP, 19 runs (64 atoms): 319 to 1,479 s each on 16 vCPUs (AMD EPYC, Intel Xeon).", "r²SCAN+rVV10 search for a saddle in VASP, with the guest's vibrations and any trials of other spin states there (64 atoms): 5,890 s on 32 vCPUs (Intel Xeon).", "single points in VASP, with any trials of other spin states, by r²SCAN+rVV10, rev-vdW-DF2, RPBE+D3(0), 4 runs (63 to 64 atoms): 4,674 to 18,374 s each on 16 vCPUs (AMD EPYC, Intel Xeon).", "single points in VASP, with any trials of other spin states, by r²SCAN+rVV10, HSE06+D3(BJ), 4 runs (63 to 64 atoms): 1,502 to 11,313 s each on 32 vCPUs (AMD EPYC, Intel Xeon).", "single points in VASP, with any trials of other spin states, by r²SCAN+rVV10, HSE06+D3(BJ), 4 runs (1 atoms): 90 to 144 s each on 8 vCPUs (AMD EPYC, Intel Xeon).", "single points in VASP, with any trials of other spin states, by r²SCAN+rVV10 (63 atoms): 3,115 s on 16 vCPUs (AMD EPYC).", "single points in VASP, with any trials of other spin states, by r²SCAN+rVV10, rev-vdW-DF2, RPBE+D3(0) (1 atoms): 173 s on 8 vCPUs (Intel Xeon).", "single points in VASP, with any trials of other spin states, by r²SCAN+rVV10 (1 atoms): 49 s on 8 vCPUs (AMD EPYC)."]}